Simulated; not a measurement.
{"formula": "Y2Ni2Sb", "space_group": "P4/mbm", "property": "Bader charges", "method": {"name": "r²SCAN, with Bader's analysis of the density", "program": "our DFT code", "known_error": "In our tests on over 100 crystals, our DFT code's and VASP's mean charges of an element differed by 0.01 e in the median, and by about 0.3 e at most, in perchlorates, where our DFT code's match a calculation with all the electrons."}, "notes": ["A Bader charge is not an oxidation state: in a salt it's usually smaller, and in an alloy it also counts how the atoms share the space.", "Our own script averages the atoms' charges, and gives any maximum of the density on a bond between two like atoms of a non-metal or metalloid to those atoms.", "Electrons between the atoms, as in an electride, count as an atom's unless the density has a maximum there.", "The values leave out spin–orbit coupling."], "values": {"mean_charges_e": {"Y": 1.59, "Ni": -1.03, "Sb": -1.12}, "mean_basin_volumes_Å3": {"Y": 15.5, "Ni": 19.0, "Sb": 30.0}}, "structure": {"cell": {"a": 7.082, "c": 3.952}, "sites": [["Y", "4g", 0.1769, 0.6769, 0], ["Ni", "4h", 0.3806, 0.8806, 0.5], ["Sb", "2b", 0, 0, 0.5]], "relaxed_in": "r²SCAN", "starting_structure": "a calculated one from the Alexandria database"}, "ground_state": {"method": "r²SCAN", "program": "our DFT code", "energy_above_hull_meV_per_atom": 141, "magnetic_order": "none"}, "run_times": {"this_property": ["Our DFT code, r²SCAN single point with Bader charges (10 atoms, 448 k-points): 29 s on 4 vCPUs (AMD EPYC)."]}}